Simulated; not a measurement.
{"formula": "La6MgNi2", "space_group": "Immm", "property": "electric field gradients and quadrupole couplings", "method": {"name": "r²SCAN", "program": "our DFT code", "known_error": "In our tests on 74 crystals, 83 quadrupole couplings of various elements lay typically 10% from the measured ones, and within 25% four times in five, though small ones can be far off."}, "notes": ["The gradients are for atoms at rest. Vzz is the tensor's principal value of largest size. A coupling is the size of eQVzz/h, for the isotope's tabulated quadrupole moment Q (Stone, IAEA, INDC(NDS)-0833, 2021). A site's number counts its element's sites in the structure's order."], "caution": "Some of these results are doubtful; see the notes after them.", "structure": {"cell": {"a": 9.591, "b": 10.528, "c": 10.698}, "sites": [["La", "8l", 0, 0.201, 0.2255], ["La", "8m", 0.3149, 0, 0.3292], ["La", "8n", 0.2987, 0.1726, 0], ["Mg", "2a", 0, 0, 0], ["Mg", "2c", 0.5, 0.5, 0], ["Ni", "4g", 0, 0.2847, 0], ["Ni", "4j", 0.5, 0, 0.1345]], "relaxed_in": "r²SCAN", "starting_structure": "a calculated one from the Alexandria database"}, "values": {"sites": {"La1": {"Vzz_1e21_V_per_m2": -7.94, "asymmetry": 0.11, "Vzz_axis": "at 90° to its shortest bond (to Ni)", "isotope": "139La", "quadrupole_coupling_size_MHz": 39.6, "highest_NQR_line_MHz": 8.47}, "La2": {"Vzz_1e21_V_per_m2": 3.11, "asymmetry": 0.31, "Vzz_axis": "at 24° to its shortest bond (to Ni)", "isotope": "139La", "quadrupole_coupling_size_MHz": 15.5, "highest_NQR_line_MHz": 3.28}, "La3": {"Vzz_1e21_V_per_m2": -9.26, "asymmetry": 0.07, "Vzz_axis": "at 29° to its shortest bond (to Ni)", "isotope": "139La", "quadrupole_coupling_size_MHz": 46.1, "highest_NQR_line_MHz": 9.87}, "Mg1": {"Vzz_1e21_V_per_m2": 1.34, "asymmetry": 0.4, "isotope": "25Mg", "quadrupole_coupling_size_MHz": 6.44, "highest_NQR_line_MHz": 1.88}, "Mg2": {"Vzz_1e21_V_per_m2": 0.18, "asymmetry": 0.54, "isotope": "25Mg", "quadrupole_coupling_size_MHz": 0.887, "highest_NQR_line_MHz": 0.253}, "Ni1": {"Vzz_1e21_V_per_m2": 12.9, "asymmetry": 0.32, "isotope": "61Ni", "quadrupole_coupling_size_MHz": 50.7, "highest_NQR_line_MHz": 25.8}, "Ni2": {"Vzz_1e21_V_per_m2": -6.45, "asymmetry": 0.58, "isotope": "61Ni", "quadrupole_coupling_size_MHz": 25.3, "highest_NQR_line_MHz": 13.3}}}, "ground_state": {"method": "r²SCAN", "program": "our DFT code", "energy_above_hull_meV_per_atom": 19, "magnetic_order": "none"}, "notes_on_the_results": {"notes": ["The gradient at Ni1 and Ni2 is less sure than the known error says. In our repeats of gradients over 0.3 × 10²¹ V/m² that passed our other checks, our DFT code's and VASP's sizes differed by over a quarter at 17 of 48 sites of Ni and 12 of 44 of Ir, against 4% of all others.", "At Mg1, Mg2, Ni1 and Ni2, a coarser mesh of k-points may change the gradient by up to a quarter, or by 0.04 × 10²¹ V/m² where it is small."]}, "run_times": {"this_property": ["Our DFT code, r²SCAN single point with electric field gradients, 2 runs (18 atoms): 26 s (192 k-points) and 62 s (7×7×7 k-mesh) on 16 vCPUs (Intel Xeon)."]}}